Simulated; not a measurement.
{"formula": "Ca2SnMoO6", "space_group": "P2_1/c", "property": "dielectric response", "method": {"name": "r²SCAN finite displacements for the vibrations and the Born charges, by forces and Berry phases, and HSE06 perturbation theory for the electronic permittivity, at 0 K, in its magnetic order", "program": "dft", "known_error": "In our tests of this method on magnetic insulators in which HSE06 gave a value, most of them with a U, the electronic permittivity was typically 5% from the measured one (12 crystals, whose mean errors reached 10%), and the static one typically 7% (15, many measured at room temperature, whose mean errors reached 21%), but no tested crystal had a moment on a 4d or 5d metal."}, "notes": ["Perturbation theory here doesn't take r²SCAN with spin, so the electronic permittivity is HSE06's, on the same structure.", "The indices and the reflectance, at normal incidence, hold well below the gap and above the vibrations, and the polarisability is by Clausius and Mossotti's relation. A single permittivity is a mean over directions, and the single index and the reflectance follow from the mean electronic permittivity. The principal indices are listed lowest first, and the birefringence is their spread.", "Tensors have x along a and y in the plane of a and b, and a Born tensor is that of the atom at its site's listed position, with a row for each direction of the field. An element's sites are numbered in the structure's order.", "The listed frequencies are harmonic, at Γ and transverse, with each degenerate set given once. Stability away from Γ wasn't calculated.", "The values leave out spin–orbit coupling.", "The remaining notes are on the crystal's structure and ground state.", "r²SCAN can choose the wrong magnetic order, or give one to a crystal that really has none."], "caution": "Some of these results are doubtful; see the notes after them.", "structure": {"cell": {"a": 5.463, "b": 5.714, "c": 9.493, "beta": 124.65}, "sites": [["Ca", "4e", 0.2653, 0.0546, 0.7497], ["Sn", "2a", 0, 0, 0], ["Mo", "2d", 0.5, 0, 0.5], ["O", "4e", 0.1536, 0.0389, 0.2548], ["O", "4e", 0.2519, 0.6975, 0.05], ["O", "4e", 0.3552, 0.1972, 0.0544]], "relaxed_in": "r²SCAN", "starting_structure": "a calculated one from the Alexandria database"}, "values": {"static_permittivity": 18.9, "electronic_permittivity": 4.39, "ionic_permittivity": 14.5, "refractive_index": 2.09, "principal_refractive_indices": [2.086, 2.093, 2.105], "birefringence": 0.02, "reflectance_below_the_gap": 0.125, "electronic_polarisability_Å3_per_formula_unit": 15.4, "static_permittivity_tensor": [[16.8, 0, 0.8], [0, 15.2, 0], [0.8, 0, 24.5]], "electronic_permittivity_tensor": [[4.39, 0, -0.02], [0, 4.35, 0], [-0.02, 0, 4.42]], "born_charges_e": [{"site": "Ca", "mean": 2.45, "tensor": [[2.51, -0.21, -0.07], [-0.1, 2.41, 0.03], [0.03, 0.17, 2.41]]}, {"site": "Sn", "mean": 4.83, "tensor": [[4.65, -0.68, 0.59], [0.09, 4.9, -0.09], [-0.47, 0.35, 4.95]]}, {"site": "Mo", "mean": 4.9, "tensor": [[4.93, 0.33, -0.26], [1.04, 4.49, -0.54], [0.74, -0.65, 5.28]]}, {"site": "O1", "mean": -2.52, "tensor": [[-1.96, -0.14, -0.31], [-0.24, -1.68, 0.26], [-0.45, 0.26, -3.93]]}, {"site": "O2", "mean": -2.5, "tensor": [[-3.11, 1.11, 0.08], [1.2, -2.55, -0.21], [0.17, -0.21, -1.83]]}, {"site": "O3", "mean": -2.29, "tensor": [[-2.23, -0.72, 0.13], [-0.76, -2.88, 0.33], [0.12, 0.22, -1.77]]}], "infrared_active_frequencies_cm-1": [112, 116, 144, 153, 154, 168, 171, 200, 209, 215, 227, 237, 250, 272, 279, 283, 284, 306, 319, 332, 376, 383, 388, 402, 423, 424, 474, 547, 551, 567, 573, 583, 588], "permittivity_that_each_adds": [0.03, 1.4, 0.25, 0.25, 0.0, 2.1, 0.15, 0.91, 0.17, 0.03, 0.06, 1.61, 1.45, 0.68, 0.03, 0.0, 0.05, 0.02, 0.03, 1.63, 0.63, 0.0, 0.86, 0.61, 0.01, 0.01, 0.14, 0.1, 0.17, 0.03, 0.51, 0.24, 0.29], "other_optical_frequencies_cm-1": [161, 178, 182, 182, 187, 216, 228, 255, 256, 284, 290, 326, 356, 364, 420, 438, 443, 450, 527, 537, 546, 673, 690, 729], "highest_polar_longitudinal_frequency_cm-1": 741}, "ground_state": {"method": "r²SCAN", "program": "dft", "energy_above_hull_meV_per_atom": 87, "magnetic_order": "ferromagnetic"}, "notes_on_the_results": {"notes": ["Of the 14.5 that the ions add to the mean permittivity, 2.10 comes from the vibration at 168 cm⁻¹ (kinetic energy 55% Ca, 20% O, 13% Mo and 12% Sn), 1.63 from that at 332 cm⁻¹ (58% O and 36% Mo) and 1.61 from that at 237 cm⁻¹ (44% O, 31% Sn and 20% Mo). The lowest vibration that adds 0.1 or more is at 116 cm⁻¹ (44% Sn, 30% O and 23% Mo), and adds 1.40. The polar vibrations' mean frequency, weighted by what each adds and taken over inverse squares, is 209 cm⁻¹.", "The lowest optical vibration's kinetic energy is 33% Sn, 27% O, 24% Mo and 16% Ca, and the highest one's 100% O.", "Where the gap without exact exchange is narrow or closed, as it is here, HSE06's electronic permittivity can be far off.", "The structure's symmetry forbids piezoelectricity.", "For comparison, the crystal was relaxed again and calculated wholly in PBEsol, with a U of 4.38 eV on Mo. Its volume there is 0.5% smaller. Its gap on the k-mesh is then 1.49 eV. That gives a mean electronic permittivity of 4.99 and a static one of 19.7, with the lowest vibration at 107 cm⁻¹. That relaxation, and any run in PBEsol with phonons or Berry phases, count in this record's times, but not in its values.", "The remaining notes are on the crystal's structure and ground state.", "Without a U, the gap in r²SCAN of a compound with moments on an open d shell can be several times too narrow."]}, "run_times": {"this_property": ["r²SCAN finite-difference Γ-point phonons with their ground state (20 atoms, 160 k-points, spin-polarised): 26 min on 16 vCPUs (Intel Xeon).", "r²SCAN single point with Berry-phase polarisation, 31 runs (20 atoms, 245 k-points, spin-polarised): 32 s to 4.7 min each on 16 vCPUs, summing to 53 min.", "HSE06 single point (20 atoms, 36 k-points, spin-polarised): 74 s on 16 vCPUs (Intel Xeon).", "HSE06 DFPT permittivity and Born charges with their ground state (20 atoms, 36 k-points, further k-points of its own for the field's response, spin-polarised): 8.1 min on 32 vCPUs (Intel Xeon).", "PBEsol+U single point, 4 runs (20 atoms, spin-polarised): from 10 s (24 k-points, light settings) to 16 s (36 k-points) on 4 vCPUs (AMD EPYC), summing to 52 s.", "PBEsol+U single point (20 atoms, 160 k-points, spin-polarised): 22 s on 16 vCPUs (AMD EPYC).", "PBEsol+U search for the lowest filling of the orbitals, 2 runs (20 atoms, 12 k-points, spin-polarised, light settings): 11 s to 1.8 min each on 4 vCPUs (AMD EPYC).", "PBEsol+U relaxation (20 atoms, 36 k-points, spin-polarised, 6 steps): 13 s on 16 vCPUs (AMD EPYC).", "PBEsol+U single point with band energies, 5 runs (20 atoms, 160 k-points, spin-polarised): from 19 s (bands at 9 k-points) to 29 s (bands at 30 k-points) on 16 vCPUs (AMD EPYC), summing to 1.9 min.", "PBEsol+U DFPT Γ-point phonons, permittivity and Born charges with their ground state (20 atoms, 72 k-points, further k-points of its own for the field's response, spin-polarised): 5.1 min on 16 vCPUs (Intel Xeon).", "Together these used 28 vCPU-hours."]}}